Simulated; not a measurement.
{"formula": "Cs(NH3)NH2", "space_group": "Pnma", "property": "point defect", "of": {"defect": "N vacancy", "site": ["N", "4c", 0.4945, 0.25, 0.7398]}, "method": {"name": "DD-RSH-CAM supercell at one k-point, with the atoms held where r²SCAN left them after a search in PBEsol, and corrected for its size", "program": "VASP 6.6.1, with our DFT code for the band gap and the permittivities, and pydefect 0.10.1 for the correction", "known_error": "Seven anion vacancies' levels were 0.2 eV from measured ones on average."}, "notes": ["A shallow level's depth isn't the hybrid's own, since the model takes its mass and permittivity from the study in r²SCAN.", "The remaining notes are on the crystal's structure and ground state.", "The gap in r²SCAN is typically 20 to 30% too narrow, by our tests."], "caution": "Some of these results are doubtful; see the notes after them.", "structure": {"cell": {"a": 7.167, "b": 5.336, "c": 9.915}, "sites": [["Cs", "4c", 0.2205, 0.25, 0.071], ["N", "4c", 0.1426, 0.25, 0.376], ["N", "4c", 0.4945, 0.25, 0.7398], ["H", "4c", 0.1252, 0.25, 0.4784], ["H", "4c", 0.1362, 0.25, 0.756], ["H", "4c", 0.2849, 0.25, 0.3667], ["H", "8d", 0.0488, 0.5933, 0.2928]], "relaxed_in": "r²SCAN", "starting_structure": "a calculated one from the Materials Project"}, "values": {"host_band_gap_eV": 5.99, "stable_charges": [1, 0], "further_charges_may_be_stable": true, "transition_levels": [{"charges": "+1/0", "above_valence_band_eV": 5.87, "below_conduction_band_eV": 0.12, "kind": "shallow donor"}]}, "ground_state": {"method": "r²SCAN", "program": "our DFT code", "energy_above_hull_meV_per_atom": 0, "magnetic_order": "none"}, "notes_on_the_results": {"notes": ["Charges from +3 to +1 were calculated, in a supercell of 128 atoms whose images lie 12.2 Å apart. There, at one mean-value k-point, away from Γ, VASP relaxed seven defect structures with PBEsol, and then, with r²SCAN, the best at each charge that the defect held. A relaxation stops, often at its first step in the second functional, once it is predicted to gain under 4 meV more in the first or 8 meV in the second, and that gain is counted. One that runs out of steps may have up to 50 meV left. The size correction (after Kumagai and Oba) uses a static permittivity of 5.5 to 9.7 by axis. Of two sites it is on the one that is lowest at a charge of +3, by 0.40 eV in PBEsol. Its other charges were started only there, and on another site its levels may differ.", "VASP then ran DD-RSH-CAM on one of the defect's structures and on the perfect cell, with the atoms held. Those are the states that were stable in r²SCAN or might become so, and the hybrid hasn't tested any other charge. The valence-band top is the perfect cell's highest level, moved by r²SCAN's step from its k-point to the true top, and the gap of 6.0 eV is DD-RSH-CAM's by our DFT code. DD-RSH-CAM's share of exact exchange falls from 100% at short range to 37% at long range, which is the inverse of the crystal's electronic permittivity, and is half way between at 0.4 Å.", "As the Fermi level rises through the gap, the defect's charge seems to go from +1 to 0. (+1/0) is shallow: no supercell had that charge, and a hydrogen-like model with a calculated band mass of 0.42 free-electron masses binds it by roughly 0.12 eV. No negative state was found to be stable in the gap.", "Counting from the valence-band top, the study from r²SCAN's energies, in HSE06's gap of 3.9 eV, has (+1/0) shallow, about 0.12 eV from the conduction-band bottom by a hydrogen-like model.", "At a charge of +1, one H atom nearby moves 1.5 Å, into the empty site, and then has 3 H at 1.71 to 1.95 Å, while 2 other H atoms move 0.9 Å away from the site.", "At a charge of +1, DD-RSH-CAM leaves a force of 1.0 eV/Å, net of any in the perfect cell, on an atom, so that state might gain up to some tenths of an eV by relaxing.", "No run was made at a charge of 0, so a deeper state there isn't ruled out. No run was made at a negative charge, since the search stops where PBEsol shows no level of the defect's own for more electrons, so such a state isn't ruled out.", "At a charge of +1 it has in effect become H on N's site beside a vacancy of H. No barrier to that change was calculated, so a plain vacancy may persist, with other levels. Only the nearest neighbours are listed, so longer bonds may be left out.", "The study in r²SCAN has these doubts, which the hybrid hasn't tested. A separate search, for the crystal's doping limits, found this defect lower, with a formation energy at the valence-band top of 4.45 eV at a charge of −1, though perhaps on another site. So a stable charge or a level may be missing or wrong here.", "The remaining notes are on the crystal's structure and ground state.", "Learned potentials relaxed some other structures of this formula and put them higher, and DFT didn't calculate them, so one may still be lower."]}, "run_times": {"this_property": ["Our DFT code, r²SCAN DFPT permittivity and Born charges with their ground state (32 atoms, 36 k-points, further k-points of its own for the field's response): 15 s on 16 vCPUs (AMD EPYC).", "Our DFT code, RPA@r²SCAN dielectric matrix at one q-point with its ground state (32 atoms, 2 k-points, 1,582 empty bands, 150 eV screening cutoff): 24 s on 16 vCPUs (AMD EPYC).", "Our DFT code, DD-RSH-CAM single point (32 atoms, 18 k-points): 30 s on 16 vCPUs (AMD EPYC).", "Our DFT code, DD-RSH-CAM's screened stand-in single point with band energies (32 atoms, 18 k-points, bands at 2 k-points): 89 s on 16 vCPUs (Intel Xeon).", "Our DFT code, r²SCAN single point (32 atoms, 36 k-points): 10 s on 4 vCPUs (Intel Xeon).", "Our DFT code, HSE06 single point with band energies (32 atoms, 18 k-points, bands at 2 k-points): 38 s on 16 vCPUs (AMD EPYC).", "Our DFT code, r²SCAN single point with band energies (32 atoms, 64 k-points, bands at 4 k-points): 4 s on 16 vCPUs (AMD EPYC).", "Our DFT code, r²SCAN DFPT Γ-point phonons, permittivity and Born charges with their ground state (32 atoms, 36 k-points, further k-points of its own for the field's response): 45 s on 16 vCPUs (AMD EPYC).", "pydefect, finite-size charge corrections, 9 runs: 2 to 4 s each on 4 vCPUs, summing to 29 s.", "Its runs, timed or not, include those on the perfect crystal, and the semilocal search for the defect's structures."]}}